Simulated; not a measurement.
{"formula": "MgHg2Se3", "space_group": "Imm2", "property": "point defect", "of": {"defect": "interstitial Hg"}, "method": {"name": "HSE06 supercell at one k-point, with the atoms held where r²SCAN+rVV10 left them after a search in PBEsol, and corrected for its size", "program": "VASP 6.6.1, with our DFT code for the band gap and the permittivities, and pydefect 0.10.1 for the correction"}, "notes": ["Charges from +2 to 0 were calculated, in a supercell of 48 atoms whose images lie 10.5 Å apart. There, at one mean-value k-point, away from Γ, VASP relaxed seven defect structures with PBEsol, and then, with r²SCAN+rVV10, the best at each charge that the defect held. A relaxation stops, often at its first step in the second functional, once it is predicted to gain under 4 meV more in the first or 8 meV in the second, and that gain is counted. One that runs out of steps may have up to 50 meV left. The size correction (after Kumagai and Oba) uses a static permittivity of 14.3 to 16.9 by axis, from our DFT code's perturbation theory with r²SCAN. That functional gives this crystal a direct gap of only 0.53 eV, so the permittivity is a rough one, from a coarse k-mesh that avoids the points of high symmetry.", "Only its likeliest places were calculated, so a lower one may have been missed. Only the nearest neighbours are listed, so longer bonds may be left out.", "A shallow level's depth isn't the hybrid's own, since the model takes its mass and permittivity from the study in r²SCAN."], "caution": "Some of these results are doubtful; see the notes after them.", "structure": {"cell": {"a": 4.314, "b": 12.865, "c": 6.041}, "sites": [["Mg", "2a", 0, 0, 0], ["Hg", "4d", 0, 0.3343, 0.0058], ["Se", "2b", 0, 0.5, 0.2712], ["Se", "4d", 0, 0.1619, 0.2479]], "relaxed_in": "r²SCAN+rVV10", "starting_structure": "a calculated one from the Alexandria database"}, "values": {"host_band_gap_eV": 0.97, "stable_charges": [2, 1, 0], "further_charges_may_be_stable": true, "transition_levels": [{"charges": "+2/+1", "above_valence_band_eV": 0.95, "below_conduction_band_eV": 0.02, "kind": "shallow donor"}, {"charges": "+1/0", "above_valence_band_eV": 0.97, "below_conduction_band_eV": 0.0, "kind": "shallow donor"}]}, "ground_state": {"method": "r²SCAN+rVV10", "program": "our DFT code", "energy_above_hull_meV_per_atom": 36, "magnetic_order": "none"}, "notes_on_the_results": {"notes": ["VASP then ran HSE06 on two of the defect's structures and on the perfect cell, with the atoms held. Those are the states that were stable in r²SCAN or might become so, and the hybrid hasn't tested any other charge. The valence-band top is the perfect cell's highest level, moved by r²SCAN's step from its k-point to the true top, and the gap of 1.0 eV is HSE06's by our DFT code. These values leave out spin–orbit coupling, which narrows the ground state's gap by 0.08 eV.", "As the Fermi level rises through the gap, the defect's charge goes from +2 to +1, then 0. (+2/+1) is shallow: no deeper state of its electron was found, and a hydrogen-like model with a calculated band mass of 0.091 free-electron masses binds it by roughly 0.021 eV. (+1/0) is shallow: no deeper state of its electron was found, and a hydrogen-like model with a calculated band mass of 0.091 free-electron masses binds it by under 0.01 eV. No negative state was found to be stable in the gap.", "Counting from the valence-band top, the study from r²SCAN+rVV10's energies, in the same gap, has (+2/+1) shallow, about 0.021 eV from the conduction-band bottom by a hydrogen-like model; (+1/0) shallow, under 0.01 eV from the conduction-band bottom by a hydrogen-like model.", "At a charge of +2, it has 4 Se at 2.67 to 2.76 Å, 2 Mg at 3.11 Å and 1 Hg at 3.15 Å.", "No run was made at a negative charge, since the search stops where PBEsol shows no level of the defect's own for more electrons, so such a state isn't ruled out.", "The remaining notes are on the crystal's structure and ground state.", "In r²SCAN+rVV10, a gap as narrow as this crystal's is often half the real one, or less."], "on_the_method": {"known_error": "This sort of defect wasn't checked systematically, but donors' levels deeper than 0.1 eV were 0.3 eV from measured ones on average, and anion vacancies' 0.5 eV."}}, "run_times": {"this_property": ["Our DFT code, r²SCAN single point, 2 runs (6 atoms): 7 s (72 k-points) and 12 s (240 k-points) on 4 vCPUs (Intel Xeon 6975P-C).", "Our DFT code, r²SCAN single point with band energies, 2 runs (6 atoms, 135 k-points): 13 s (bands at 4 k-points) and 34 s (bands at 136 k-points) on 4 vCPUs.", "Our DFT code, HSE06 single point (6 atoms, 135 k-points): 59 s on 16 vCPUs (AMD EPYC).", "Our DFT code, r²SCAN single point with band energies (6 atoms, 135 k-points, bands at 4 k-points): 7 s on 4 vCPUs (AMD EPYC).", "Our DFT code, r²SCAN DFPT permittivity and Born charges with their ground state (6 atoms, 48 k-points): 3.3 min on 4 vCPUs (Intel Xeon 6975P-C).", "Our DFT code, r²SCAN DFPT Γ-point phonons with their ground state (6 atoms, 48 k-points): 7.2 min on 4 vCPUs (AMD EPYC).", "pydefect, finite-size charge corrections, 9 runs: 2 to 3 s each on 4 vCPUs, summing to 20 s.", "Its runs, timed or not, include those on the perfect crystal, and the semilocal search for the defect's structures."]}}